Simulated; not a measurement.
{"material": "LaSe on AlGaN₂(0001)", "family": "contacts to nitride semiconductors", "design": {"semiconductor": "AlGaN2", "face": "(0001)", "contact": "LaSe"}, "name": "LaSe on AlGaN₂(0001)", "semiconductor": "AlGaN2", "semiconductor_face": "(0001)", "contact": "LaSe", "contact_structure": "relaxed from COD 1539378", "contact_space_group": "Fm-3m", "spin": "none, so any magnetic order is left out", "terminating_element": null, "segregated_element": null, "method": "Periodic cells of alternating semiconductor and contact, each with two interfaces and its own orientation of the contact, which takes the strain. The learned potential PET-MAD chose each cell's endings and arrangement. Our DFT code then relaxed all but the semiconductor's middle in r²SCAN (PAW, 480 eV). A barrier joins r²SCAN's Fermi level to the bulk's HSE06 band edges through the electrostatic potential in that middle, with spin–orbit coupling in the valence edge. It is the named face's, and the interface energy is the mean of that face's and the opposite one's. The interface energy is against the bulk semiconductor and the strained contact, whose strain energy is the learned potential's, at the chemical potentials given, which are in the middle of any range that is left free, and against the pure element for any added atoms. That with no reservoir has each cell at the potentials that favour it least, of those that the two crystals allow with the difference between the two mixed elements held as given. A relaxation has settled once its forces are under 0.12 eV/Å and the next step promises under 0.03 eV, or once they are under 0.35 eV/Å and two steps have gained under 0.03 eV.", "check_against_measurements": {"summary": "This method failed its comparison with measurements on such contacts. Against published electron barriers of 13 contacts on GaN and AlN, it was 1.16 eV off (root mean square), though studies of n-type and p-type layers differ by more than that among themselves. Within one study, the difference between two contacts was 1.00 eV off, which is worse than the 0.42 eV of predicting none. AlGaN₂, BN, most compounds and interface energies are unchecked. That comparison came before the search was made to favour stoichiometric faces, and a rerun of most of its cases was still worse than predicting none. The calculated gaps of GaN and AlN are 3.15 and 5.61 eV, against a measured 3.43 (Liu et al., MRS Proceedings) and 6.02 (Physical Review B 82, 075208, 2010). So these values are this method's, and aren't known to be a real contact's.", "properties": {}}, "notes": ["with one cell, the barrier is that of the arrangement found, and another search could give a different one", "across this face the ordered alloy is a stack of pure planes, and each face is tried with only three of its four endings, so which parent compound's layer the contact meets, and a surplus of up to a plane, needn't be a preference", "on this polar face the barrier is rough, as the potential's slope in the semiconductor's middle is followed in a straight line to the face", "every interface is clean and at 0 K; the search lets the outer 3 to 4 Å of each crystal mix, which for a reactive metal can take up most or all of the contact, as that may be only 11 Å thick", "the search is short and can miss the lowest arrangement, and the barriers have no image lowering or band bending", "the k-mesh is shifted to leave out the zone's centre, so states at a band's very edge aren't sampled; a negative barrier means that the Fermi level lies in the band, and its size is rough", "VASP supplied the band edges' small steps from the k-mesh to the true extrema, and the spin–orbit shift", "the two mixed elements' chemical potentials differ as the energies of formation of AlN and GaN do, or as nearly as the contact allows", "in choosing the cells, any more or less N than a stoichiometric face has was priced at whichever end of the semiconductor's range of chemical potentials favours it least", "AlGaN₂ is an ordered crystal, which stands for the alloy with equal parts", "the search could add or remove outer atoms, so the element that meets the contact needn't be the one that usually ends this face"], "electron_barrier_eV": 0.32, "hole_barrier_eV": 3.87, "hse06_band_gap_eV": 4.18, "interface_energy_J_per_m2": 1.22, "interface_energy_with_no_reservoir_J_per_m2": 1.53, "values_are": "means over the cells", "cells_without_a_result": 0, "barrier_standard_error_eV": 0.27, "barrier_standard_error_is": "from the 0.27 eV by which such a contact's cells usually scatter", "chemical_potentials_against_the_elements_eV": {"Al": -2.6, "Ga": -0.65, "N": -0.65, "La": -2.26, "Se": -2.26}, "cells": [{"contact_face": "(111)", "contact_strains_percent": [-3.6, -3.6], "area_angstrom2": 60.0, "formula": "Al28Ga35La15N63Se16", "electron_barrier_eV": 0.32, "hole_barrier_eV": 3.87, "interface_energy_J_per_m2": 1.22, "rough_electron_barrier_at_the_opposite_face_eV": 1.5, "k_mesh": [4, 4, 1], "largest_force_eV_per_angstrom": 0.11, "relaxation_settled": true, "thickest_mixed_layer_angstrom": 0.0, "contact_atoms": 31, "contact_atoms_over_3.6_angstrom_from_the_semiconductors": 23, "structure_from_the_learned_potential": {"lattice_angstrom": [[-1.573, 8.172, 0.0], [-6.291, -5.448, 0.0], [-2.245, 2.216, 38.263]], "species": ["Se", "Se", "Se", "Se", "La", "La", "La", "N", "N", "N", "N", "N", "N", "N", "Ga", "Ga", "Ga", "Ga", "Ga", "Ga", "Ga", "N", "N", "N", "N", "N", "N", "N", "Al", "Al", "Al", "Al", "Al", "Al", "Al", "N", "N", "N", "N", "N", "N", "N", "Ga", "Ga", "Ga", "Ga", "Ga", "Ga", "Ga", "N", "N", "N", "N", "N", "N", "N", "Al", "Al", "Al", "Al", "Al", "Al", "Al", "N", "N", "N", "N", "N", "N", "N", "Ga", "Ga", "Ga", "Ga", "Ga", "Ga", "Ga", "N", "N", "N", "N", "N", "N", "N", "Al", "Al", "Al", "Al", "Al", "Al", "Al", "N", "N", "N", "N", "N", "N", "N", "Ga", "Ga", "Ga", "Ga", "Ga", "Ga", "Ga", "N", "N", "N", "N", "N", "N", "N", "Al", "Al", "Al", "Al", "Al", "Al", "Al", "N", "N", "N", "N", "N", "N", "Ga", "Ga", "Ga", "N", "Ga", "Ga", "Ga", "Ga", "Se", "Se", "Se", "Se", "La", "La", "La", "La", "Se", "Se", "Se", "Se", "La", "La", "La", "La", "Se", "Se", "Se", "Se", "La", "La", "La", "La"], "cartesian_positions_angstrom": [[-1.568, 2.725, -14.436], [-2.333, 6.636, -14.425], [-4.571, 0.105, -14.426], [-5.659, 4.162, -14.426], [-5.805, -1.644, -12.343], [-3.531, 3.96, -12.341], [-1.66, 0.403, -12.342], [-1.575, 2.723, -10.796], [-6.245, -0.057, -10.597], [-0.074, -0.014, -10.594], [-4.695, 2.793, -10.596], [-3.178, 5.417, -10.531], [-3.105, -0.01, -10.531], [-4.732, -2.682, -10.528], [-6.292, 1.816, -10.044], [-1.547, 4.549, -9.868], [-6.299, -3.658, -9.867], [-3.166, 1.836, -9.868], [-1.559, -0.984, -9.754], [-4.661, -0.856, -9.754], [-4.793, 4.564, -9.754], [-6.291, 1.816, -7.989], [-1.572, 4.53, -7.927], [-6.299, -3.628, -7.926], [-3.137, 1.821, -7.927], [-1.569, -0.925, -7.851], [-4.706, -0.897, -7.851], [-4.734, 4.544, -7.852], [-7.84, 2.717, -7.333], [-4.736, 2.706, -7.334], [-6.297, 0.024, -7.334], [-1.573, 2.724, -7.318], [-3.132, 0.012, -7.285], [-3.142, 5.43, -7.286], [-4.736, -2.718, -7.286], [-4.727, -2.722, -5.417], [-6.297, 0.006, -5.446], [-3.142, 0.007, -5.417], [-4.722, 2.717, -5.446], [0.006, 0.002, -5.446], [-1.574, 2.725, -5.439], [-3.144, 5.441, -5.417], [-6.297, -3.636, -4.752], [-1.567, 4.539, -4.752], [-4.723, -0.901, -4.755], [-6.292, 1.817, -4.756], [-1.566, -0.907, -4.755], [-3.148, 1.823, -4.752], [-4.723, 4.534, -4.755], [-6.291, -3.632, -2.798], [-1.573, 4.54, -2.798], [-4.718, -0.908, -2.798], [-6.291, 1.816, -2.798], [-1.573, -0.908, -2.798], [-3.145, 1.816, -2.798], [-4.718, 4.54, -2.798], [-4.718, -2.724, -2.226], [-6.291, 0.0, -2.226], [-3.145, 0.0, -2.226], [-4.718, 2.724, -2.226], [0.0, 0.0, -2.226], [-1.573, 2.724, -2.226], [-3.145, 5.448, -2.226], [-4.718, -2.724, -0.334], [-6.291, 0.0, -0.334], [-3.145, 0.0, -0.334], [-4.718, 2.724, -0.334], [0.0, 0.0, -0.334], [-1.573, 2.724, -0.334], [-3.145, 5.448, -0.334], [-6.291, -3.632, 0.334], [-1.573, 4.54, 0.334], [-4.718, -0.908, 0.334], [-6.291, 1.816, 0.334], [-1.573, -0.908, 0.334], [-3.145, 1.816, 0.334], [-4.718, 4.54, 0.334], [-6.291, -3.632, 2.3], [-1.573, 4.54, 2.3], [-4.718, -0.908, 2.3], [-6.291, 1.816, 2.3], [-1.573, -0.908, 2.3], [-3.145, 1.816, 2.3], [-4.718, 4.54, 2.3], [-4.718, -2.724, 2.872], [-6.291, 0.0, 2.872], [-3.145, 0.0, 2.872], [-4.718, 2.724, 2.872], [0.0, 0.0, 2.872], [-1.573, 2.724, 2.872], [-3.145, 5.448, 2.872], [-4.718, -2.726, 4.783], [-6.292, 0.004, 4.784], [-3.148, 0.0, 4.796], [-4.719, 2.723, 4.78], [0.0, 0.001, 4.795], [-1.576, 2.722, 4.783], [-3.146, 5.448, 4.796], [-6.292, -3.625, 5.403], [-1.566, 4.536, 5.4], [-4.726, -0.912, 5.4], [-6.284, 1.818, 5.41], [-1.572, -0.906, 5.401], [-3.15, 1.823, 5.408], [-4.722, 4.532, 5.405], [-3.153, 1.82, 7.416], [-6.289, -3.615, 7.412], [-4.714, 4.525, 7.411], [-6.281, 1.824, 7.422], [-1.571, -0.904, 7.453], [-4.735, -0.918, 7.407], [-1.556, 4.529, 7.409], [-3.181, 0.005, 7.887], [-3.134, 5.418, 7.88], [-6.292, 0.011, 7.928], [-7.841, 2.752, 7.898], [-4.703, -2.732, 7.926], [-1.58, 2.717, 7.932], [-4.714, 2.723, 7.973], [-3.202, -0.029, 9.827], [-3.103, 5.43, 9.814], [-6.292, 0.038, 9.878], [-6.296, -5.389, 9.849], [-4.676, -2.755, 9.867], [-1.605, 2.714, 9.885], [-1.581, -0.903, 10.12], [-4.761, -0.945, 10.464], [-1.545, 4.532, 10.456], [-4.71, 2.72, 9.948], [-6.291, -3.576, 10.478], [-4.661, 4.549, 10.528], [-6.32, 1.852, 10.534], [-3.154, 1.764, 10.535], [-6.174, -1.854, 12.61], [-2.987, 0.974, 12.856], [-3.915, 4.885, 12.851], [-6.878, 2.148, 12.89], [-1.467, 5.346, 14.644], [-3.841, -1.388, 14.638], [-0.618, 1.33, 14.653], [-4.591, 2.664, 14.76], [-1.452, -0.959, 16.411], [-4.589, -3.655, 16.475], [-2.208, 3.111, 16.482], [-5.413, 0.381, 16.468], [-6.161, -1.871, 18.312], [-3.026, 0.845, 18.293], [-6.967, 2.216, 18.293], [-3.8, 4.947, 18.294], [-1.446, 5.38, 20.168], [-4.614, 2.678, 20.157], [-0.669, 1.306, 20.149], [-3.791, -1.405, 20.169], [-4.626, -3.66, 21.956], [-1.414, -0.952, 21.958], [-5.382, 0.402, 21.983], [-2.251, 3.088, 21.956]]}, "structure_relaxed_in_r2scan": {"lattice_angstrom": [[-1.573, 8.172, 0.0], [-6.291, -5.448, 0.0], [-2.176, 1.991, 38.145]], "species": ["Se", "Se", "Se", "Se", "La", "La", "La", "N", "N", "N", "N", "N", "N", "N", "Ga", "Ga", "Ga", "Ga", "Ga", "Ga", "Ga", "N", "N", "N", "N", "N", "N", "N", "Al", "Al", "Al", "Al", "Al", "Al", "Al", "N", "N", "N", "N", "N", "N", "N", "Ga", "Ga", "Ga", "Ga", "Ga", "Ga", "Ga", "N", "N", "N", "N", "N", "N", "N", "Al", "Al", "Al", "Al", "Al", "Al", "Al", "N", "N", "N", "N", "N", "N", "N", "Ga", "Ga", "Ga", "Ga", "Ga", "Ga", "Ga", "N", "N", "N", "N", "N", "N", "N", "Al", "Al", "Al", "Al", "Al", "Al", "Al", "N", "N", "N", "N", "N", "N", "N", "Ga", "Ga", "Ga", "Ga", "Ga", "Ga", "Ga", "N", "N", "N", "N", "N", "N", "N", "Al", "Al", "Al", "Al", "Al", "Al", "Al", "N", "N", "N", "N", "N", "N", "Ga", "Ga", "Ga", "N", "Ga", "Ga", "Ga", "Ga", "Se", "Se", "Se", "Se", "La", "La", "La", "La", "Se", "Se", "Se", "Se", "La", "La", "La", "La", "Se", "Se", "Se", "Se", "La", "La", "La", "La"], "cartesian_positions_angstrom": [[-1.566, 2.706, -14.379], [-2.322, 6.576, -14.29], [-4.536, 0.102, -14.336], [-5.687, 4.159, -14.32], [-5.772, -1.723, -12.388], [-3.479, 4.027, -12.381], [-1.757, 0.399, -12.398], [-1.572, 2.726, -10.702], [-6.25, -0.065, -10.573], [-0.076, -0.004, -10.572], [-4.682, 2.79, -10.57], [-3.172, 5.414, -10.477], [-3.105, -0.008, -10.479], [-4.732, -2.686, -10.48], [-6.292, 1.816, -10.109], [-1.541, 4.544, -9.861], [-6.303, -3.661, -9.866], [-3.163, 1.839, -9.864], [-1.549, -0.976, -9.764], [-4.671, -0.855, -9.763], [-4.789, 4.554, -9.763], [-6.291, 1.816, -7.968], [-1.57, 4.529, -7.892], [-6.302, -3.629, -7.895], [-3.136, 1.824, -7.894], [-1.568, -0.921, -7.834], [-4.709, -0.898, -7.834], [-4.732, 4.542, -7.833], [-7.836, 2.715, -7.342], [-4.739, 2.705, -7.342], [-6.296, 0.028, -7.341], [-1.572, 2.724, -7.312], [-3.133, 0.011, -7.296], [-3.142, 5.432, -7.296], [-4.734, -2.719, -7.296], [-4.725, -2.723, -5.405], [-6.295, 0.006, -5.43], [-3.141, 0.005, -5.405], [-4.721, 2.717, -5.43], [0.007, 0.001, -5.431], [-1.573, 2.724, -5.416], [-3.144, 5.441, -5.405], [-6.294, -3.637, -4.762], [-1.567, 4.54, -4.762], [-4.722, -0.902, -4.767], [-6.291, 1.816, -4.766], [-1.565, -0.908, -4.767], [-3.148, 1.821, -4.762], [-4.722, 4.533, -4.767], [-6.291, -3.632, -2.798], [-1.573, 4.54, -2.798], [-4.718, -0.908, -2.798], [-6.291, 1.816, -2.798], [-1.573, -0.908, -2.798], [-3.145, 1.816, -2.798], [-4.718, 4.54, -2.798], [-4.718, -2.724, -2.226], [-6.291, 0.0, -2.226], [-3.145, 0.0, -2.226], [-4.718, 2.724, -2.226], [0.0, 0.0, -2.226], [-1.573, 2.724, -2.226], [-3.145, 5.448, -2.226], [-4.718, -2.724, -0.334], [-6.291, 0.0, -0.334], [-3.145, 0.0, -0.334], [-4.718, 2.724, -0.334], [0.0, 0.0, -0.334], [-1.573, 2.724, -0.334], [-3.145, 5.448, -0.334], [-6.291, -3.632, 0.334], [-1.573, 4.54, 0.334], [-4.718, -0.908, 0.334], [-6.291, 1.816, 0.334], [-1.573, -0.908, 0.334], [-3.145, 1.816, 0.334], [-4.718, 4.54, 0.334], [-6.291, -3.632, 2.3], [-1.573, 4.54, 2.3], [-4.718, -0.908, 2.3], [-6.291, 1.816, 2.3], [-1.573, -0.908, 2.3], [-3.145, 1.816, 2.3], [-4.718, 4.54, 2.3], [-4.718, -2.724, 2.872], [-6.291, 0.0, 2.872], [-3.145, 0.0, 2.872], [-4.718, 2.724, 2.872], [0.0, 0.0, 2.872], [-1.573, 2.724, 2.872], [-3.145, 5.448, 2.872], [-4.718, -2.725, 4.77], [-6.296, 0.006, 4.765], [-3.146, 0.003, 4.775], [-4.72, 2.72, 4.767], [-0.0, 0.004, 4.775], [-1.575, 2.726, 4.764], [-3.144, 5.449, 4.768], [-6.299, -3.623, 5.428], [-1.57, 4.538, 5.43], [-4.729, -0.905, 5.417], [-6.291, 1.818, 5.435], [-1.572, -0.908, 5.425], [-3.144, 1.825, 5.431], [-4.715, 4.533, 5.42], [-3.146, 1.824, 7.399], [-6.298, -3.61, 7.396], [-4.706, 4.523, 7.38], [-6.3, 1.823, 7.41], [-1.571, -0.898, 7.406], [-4.737, -0.911, 7.378], [-1.569, 4.538, 7.39], [-3.174, 0.003, 7.92], [-3.131, 5.435, 7.95], [-6.31, -0.001, 7.993], [-7.861, 2.758, 7.953], [-4.7, -2.732, 7.929], [-1.583, 2.748, 8.016], [-4.717, 2.715, 7.985], [-3.201, -0.028, 9.818], [-3.129, 5.463, 9.828], [-6.298, 0.013, 9.884], [-6.299, -5.39, 9.884], [-4.679, -2.76, 9.816], [-1.6, 2.754, 9.921], [-1.591, -0.898, 10.273], [-4.775, -0.953, 10.456], [-1.595, 4.623, 10.914], [-4.7, 2.711, 9.904], [-6.296, -3.549, 10.514], [-4.665, 4.544, 10.506], [-6.297, 1.82, 10.533], [-3.129, 1.778, 10.549], [-5.863, -2.206, 12.663], [-2.895, 0.778, 12.8], [-4.107, 4.603, 12.861], [-6.746, 2.016, 12.88], [-1.471, 5.031, 14.19], [-3.713, -1.612, 14.655], [-0.521, 1.081, 14.634], [-4.505, 2.437, 14.794], [-1.31, -1.224, 16.359], [-4.525, -3.868, 16.457], [-2.065, 2.932, 16.418], [-5.42, 0.117, 16.384], [-6.064, -2.109, 18.335], [-2.958, 0.61, 18.234], [-6.874, 1.994, 18.255], [-3.729, 4.707, 18.226], [-1.373, 5.145, 20.123], [-4.538, 2.434, 20.113], [-0.6, 1.052, 20.07], [-3.693, -1.629, 20.107], [-4.563, -3.869, 21.898], [-1.33, -1.173, 21.91], [-5.28, 0.155, 21.954], [-2.175, 2.814, 21.902]]}}], "notes_on_the_results": {"notes": ["the search could add or remove atoms at the chemical potentials given, as if from a reservoir, and the interface energy includes what that gained; had the two crystals been their only source, with pure elements left over or the alloy's proportions shifted, the same cells would give 1.53 J/m², or less if those elements reacted in turn"]}, "run_times": ["structure search with the learned potential PET-MAD, 2 runs (142 to 157 atoms): 486 to 786 s each on 16 vCPUs (AMD EPYC, Intel Xeon).", "r²SCAN relaxation in our DFT code (157 atoms): 351 s on 16 vCPUs (Intel Xeon).", "r²SCAN single point in our DFT code (157 atoms): 394 s on 16 vCPUs (AMD EPYC)."]}